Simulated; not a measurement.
{"material": "amorphous SiO₂/largely crystalline HfO₂ with an oxide layer of 75% Ho and 25% Gd", "family": "dipole layers between amorphous silica and largely crystalline hafnia", "design": {"dopant": "Ho", "codopant": "Gd", "share": 25}, "added_cations_1e14_per_cm2": {"Gd": 1.81, "Ho": 5.44}, "method": "Learned potentials made this structure. NEP89 quenched the two films, and PET-MAD relaxed them, and then, with every mass set to 25 u, melted the middle of the stack at 5000 K, held it at 3200 K for 4.5 ps, cooled it to 1400 K in 9 ps and then to 100 K, and relaxed it. r²SCAN in VASP at 420 eV (PAW, Γ point, dipole correction) then relaxed it for up to 12 steps, towards 0.12 eV/Å. Atoms tagged 0 stayed where the potentials put them, and those tagged 2 moved as one body. A threshold shift is the vacuum step of a blank, which is the same stack with a layer of HfO₂, less this stack's. The learned potential is poor for open 4f shells, so it melted Y in place of Gd, and only the DFT relaxation tells the two apart. There Gd is trivalent, with its 4f electrons held in the core, so their levels are left out of the gap. The learned potential is poor for open 4f shells, so it melted Y in place of Ho, and only the DFT relaxation tells the two apart. There Ho is trivalent, with its 4f electrons held in the core, so their levels are left out of the gap. Our DFT code has no PAW file of Eu, Gd or Yb with 4f in the core, so VASP calculated these cells. The undoped ones are our DFT code's.", "check_against_measurements": "This method missed its check: for six elements, differences between mean shifts were 0.32 V off, where 0.25 was allowed and predicting no change gives 0.44. That supports a large change's direction, and not its size. The other quantities are unchecked. Measured with Gd alone, in other stacks: about −0.35 V from a cap of unknown dose, though +0.11 V without the gate's silicon overlayer (Caraveo-Frescas et al., Applied Physics Letters, 2012). No measured shift was compared for Ho.", "limits": "There is no silicon channel, gate metal or fixed charge, and the layer was put at the interface by hand. The potentials have no explicit long-range electrostatics. PET-MAD's energies favour large dipoles more than r²SCAN's do, so it probably exaggerates differences between layers. The slab's free faces can set its gap. The melt's height is fixed by an assumed volume for each oxide, which the added thickness mostly repeats.", "note": "This is one small glass. Its step scatters from glass to glass by 0.6 to 1.2 V, depending on the layer, so only the mean of many is a prediction. A state's shares are of its weight inside VASP's PAW spheres, and another division would give other shares.", "caution": "Some of these results are doubtful; see the notes after them.", "zero_of_the_shifts": "The blank only adds HfO₂ to HfO₂, which should shift nothing, yet its vacuum step lies 0.26 ± 0.05 V from that of the stack with no layer, for an unknown cause. So the zero of these shifts is unsure by about that much, and those from the blank were mostly more negative than the measured ones. This layer's mean shift is negative from the blank and positive from the stack with no layer, so the calculation doesn't show which way it moves a threshold.", "threshold_shift_of_all_cells_V": {"mean": -0.245, "standard_error": 0.076, "cells": 127, "mean_from_the_stack_with_no_layer": 0.015}, "r2SCAN": {"vacuum_step_hafnia_less_silica_eV": -1.488, "slab_gap_eV": 4.204, "highest_filled_state_shares": {"Si": 0.0, "O": 0.92, "Hf": 0.07, "Gd": 0.0, "Ho": 0.01}, "lowest_empty_state_shares": {"Si": 0.0, "O": 0.15, "Hf": 0.85, "Gd": 0.0, "Ho": 0.0}, "threshold_shift_V": 0.07, "largest_force_left_eV_per_angstrom": 0.303, "dopants": {"Gd": {"effective_coordination_number": 4.8, "oxygen_bond_angstrom": 2.283, "share_of_its_oxygens_on_Si": 0.7, "share_of_its_oxygens_on_Hf": 0.5}, "Ho": {"effective_coordination_number": 5.4, "oxygen_bond_angstrom": 2.236, "share_of_its_oxygens_on_Si": 0.45, "share_of_its_oxygens_on_Hf": 0.68}}, "Si_O_Si_bridges": 39, "oxygens_on_one_Si": 18, "O_O_bonds": 0}, "structure_from_the_learned_potentials": {"cell_angstrom": [10.5, 10.5, 29.0], "elements": "Si O O Si Si Si Si O O Si Si O Si O O O O O O Si O O Si O O O O Si O Si O Si O O O O O O Si O O O Si O Si O Si Si O Si O Si Si O O Si O O O O O O O Si O Si O O O O O O O O O Hf Hf Hf O O O Hf O Hf O Hf O Hf Hf Hf O O O Hf O O Hf Hf O O Hf Hf O O O Hf O O Hf O O Hf O O O O O Hf Hf O O Hf O O Hf O O Hf Hf O O O O O O O O O O O Hf O O O Gd O O O Ho O O O O O O Ho Ho Ho Ho O O Ho O Gd", "tags": "00011000001101010111011001100101111101110100111110001101111001001010101012121222221222212211211211212121112211121121212211221222211121121121112211111111111111111111", "positions_angstrom": [[0.76, 0.581, 5.771], [4.452, 4.374, 7.937], [8.65, 3.185, 6.66], [4.875, 4.202, 11.6], [9.63, 5.085, 10.336], [4.683, 7.5, 6.47], [5.706, 1.906, 5.863], [0.191, 9.733, 6.477], [2.17, 0.05, 5.118], [8.631, 1.666, 6.071], [6.945, 6.309, 10.637], [4.35, 7.86, 10.317], [9.533, 9.768, 7.62], [8.183, 0.044, 14.421], [4.379, 6.017, 5.857], [9.751, 6.642, 17.993], [1.183, 1.844, 6.696], [1.236, 0.86, 10.629], [5.559, 5.618, 11.109], [3.279, 2.944, 16.527], [5.341, 3.475, 5.599], [5.535, 10.132, 9.394], [9.003, 1.457, 14.288], [3.704, 10.429, 7.373], [3.813, 7.754, 7.826], [3.416, 10.003, 11.13], [10.352, 6.52, 10.472], [9.352, 4.511, 7.264], [2.787, 3.875, 5.96], [2.997, 4.858, 14.171], [4.206, 8.718, 5.48], [8.788, 3.312, 16.769], [10.229, 9.997, 9.017], [2.522, 3.371, 17.884], [6.0, 3.077, 11.689], [5.61, 9.311, 12.114], [7.197, 1.58, 5.32], [7.524, 7.394, 11.624], [3.259, 4.325, 9.049], [7.994, 5.027, 10.637], [8.646, 0.603, 7.313], [3.768, 3.854, 10.47], [1.56, 3.396, 6.907], [2.054, 3.38, 8.453], [3.176, 7.396, 9.255], [8.462, 2.813, 13.553], [0.866, 7.763, 10.957], [2.85, 1.02, 10.772], [1.787, 8.134, 9.638], [7.62, 7.162, 7.619], [9.89, 1.242, 5.078], [4.726, 0.668, 8.403], [4.885, 9.371, 10.693], [3.121, 1.908, 12.053], [8.622, 8.436, 7.616], [10.333, 0.007, 10.542], [7.023, 6.829, 9.087], [3.702, 1.414, 9.433], [4.983, 3.497, 18.413], [9.582, 4.357, 8.86], [0.354, 4.46, 6.628], [10.486, 9.085, 11.359], [4.675, 0.869, 5.143], [4.265, 4.461, 6.312], [9.066, 0.881, 10.973], [3.661, 10.243, 5.748], [2.752, 5.844, 9.267], [8.454, 5.859, 7.035], [1.533, 4.201, 13.981], [5.608, 1.663, 7.48], [10.022, 4.098, 11.556], [6.298, 7.531, 6.732], [10.176, 1.601, 20.243], [6.566, 1.566, 23.92], [7.615, 4.792, 19.833], [5.128, 1.565, 22.394], [8.373, 10.076, 16.539], [10.383, 5.06, 22.39], [6.24, 10.314, 22.107], [9.011, 5.059, 23.858], [3.714, 6.82, 21.915], [10.378, 1.564, 22.391], [4.482, 1.84, 16.572], [5.125, 8.566, 22.4], [3.712, 10.318, 21.912], [7.713, 10.313, 23.492], [8.972, 3.305, 21.907], [3.49, 6.735, 19.84], [7.716, 6.812, 23.493], [7.716, 3.31, 23.49], [4.839, 8.586, 20.239], [4.909, 1.56, 20.242], [3.754, 8.57, 23.872], [5.965, 1.699, 18.333], [6.545, 5.864, 16.478], [8.966, 6.815, 21.908], [3.411, 10.264, 19.824], [8.881, 6.571, 19.789], [1.314, 8.565, 23.919], [2.331, 8.424, 19.528], [2.463, 6.815, 23.497], [8.889, 10.475, 19.814], [6.249, 3.313, 22.099], [2.092, 10.221, 17.606], [9.779, 8.526, 16.272], [3.562, 10.467, 16.324], [0.999, 3.312, 22.099], [6.572, 5.061, 23.92], [3.472, 3.428, 19.799], [9.87, 3.206, 17.998], [3.12, 6.428, 14.617], [2.465, 3.312, 23.494], [7.631, 1.618, 19.611], [9.886, 8.543, 20.129], [0.992, 6.814, 22.106], [4.532, 6.54, 18.038], [0.99, 10.316, 22.106], [6.173, 5.165, 18.453], [2.461, 10.316, 23.496], [9.006, 8.564, 23.863], [5.464, 7.47, 14.068], [8.569, 6.821, 16.219], [3.756, 1.565, 23.869], [3.721, 3.311, 21.911], [4.834, 6.759, 15.766], [6.241, 6.815, 22.109], [1.319, 5.062, 23.919], [10.377, 8.565, 22.392], [5.132, 5.062, 22.396], [9.935, 0.068, 18.027], [2.142, 1.903, 15.919], [10.076, 4.985, 20.315], [8.962, 10.315, 21.906], [4.945, 5.165, 20.281], [4.655, 10.468, 18.275], [6.566, 8.564, 23.922], [2.399, 1.544, 19.789], [7.745, 9.512, 18.575], [1.314, 1.568, 23.921], [7.136, 6.965, 18.892], [8.915, 3.295, 19.827], [10.452, 1.17, 13.718], [3.76, 5.063, 23.864], [9.006, 1.559, 23.865], [9.851, 4.763, 13.735], [9.074, 1.896, 15.927], [3.684, 4.192, 15.558], [3.024, 10.159, 14.398], [8.072, 2.721, 11.396], [4.37, 8.601, 16.355], [1.822, 7.401, 12.192], [9.12, 4.61, 15.872], [6.756, 0.636, 16.87], [7.362, 3.38, 17.561], [2.399, 5.128, 19.876], [1.947, 1.622, 13.747], [3.556, 8.37, 13.123], [5.869, 8.592, 18.176], [0.53, 8.564, 18.11], [8.839, 6.683, 14.252], [4.048, 4.547, 12.982], [1.0, 1.68, 18.131], [7.233, 8.4, 16.092], [7.311, 8.443, 13.419]]}, "structure_after_r2SCAN": {"cell_angstrom": [10.5, 10.5, 29.0], "elements": "Si O O Si Si Si Si O O Si Si O Si O O O O O O Si O O Si O O O O Si O Si O Si O O O O O O Si O O O Si O Si O Si Si O Si O Si Si O O Si O O O O O O O Si O Si O O O O O O O O O Hf Hf Hf O O O Hf O Hf O Hf O Hf Hf Hf O O O Hf O O Hf Hf O O Hf Hf O O O Hf O O Hf O O Hf O O O O O Hf Hf O O Hf O O Hf O O Hf Hf O O O O O O O O O O O Hf O O O Gd O O O Ho O O O O O O Ho Ho Ho Ho O O Ho O Gd", "tags": "00011000001101010111011001100101111101110100111110001101111001001010101012121222221222212211211211212121112211121121212211221222211121121121112211111111111111111111", "positions_angstrom": [[0.76, 0.581, 5.771], [4.452, 4.374, 7.937], [8.65, 3.185, 6.66], [4.996, 4.138, 11.547], [9.738, 5.016, 10.348], [4.683, 7.5, 6.47], [5.706, 1.906, 5.863], [0.191, 9.733, 6.477], [2.17, 0.05, 5.118], [8.631, 1.666, 6.071], [7.05, 6.264, 10.627], [4.395, 7.821, 10.315], [9.533, 9.768, 7.62], [8.382, -0.112, 14.35], [4.379, 6.017, 5.857], [10.07, 6.453, 17.874], [1.183, 1.844, 6.696], [1.286, 0.76, 10.615], [5.668, 5.569, 11.087], [3.53, 2.744, 16.456], [5.341, 3.475, 5.599], [5.552, 10.11, 9.361], [9.195, 1.296, 14.195], [3.704, 10.429, 7.373], [3.813, 7.754, 7.826], [3.492, 9.978, 11.127], [10.473, 6.436, 10.536], [9.352, 4.511, 7.264], [2.787, 3.875, 5.96], [3.187, 4.712, 14.154], [4.206, 8.718, 5.48], [9.054, 3.137, 16.676], [10.197, 9.955, 9.039], [2.784, 3.146, 17.825], [6.109, 2.995, 11.59], [5.696, 9.238, 12.083], [7.197, 1.58, 5.32], [7.628, 7.414, 11.531], [3.273, 4.308, 9.058], [8.128, 5.014, 10.75], [8.646, 0.603, 7.313], [3.831, 3.845, 10.461], [1.56, 3.396, 6.907], [2.054, 3.38, 8.453], [3.206, 7.375, 9.26], [8.634, 2.65, 13.48], [0.954, 7.707, 10.994], [2.887, 0.976, 10.764], [1.828, 8.121, 9.658], [7.62, 7.162, 7.619], [9.89, 1.242, 5.078], [4.726, 0.668, 8.403], [4.943, 9.337, 10.677], [3.173, 1.879, 12.032], [8.622, 8.436, 7.616], [10.379, -0.076, 10.571], [7.059, 6.742, 9.07], [3.717, 1.415, 9.429], [5.253, 3.307, 18.273], [9.582, 4.357, 8.86], [0.354, 4.46, 6.628], [10.534, 9.003, 11.39], [4.675, 0.869, 5.143], [4.265, 4.461, 6.312], [9.132, 0.803, 11.053], [3.661, 10.243, 5.748], [2.77, 5.828, 9.28], [8.454, 5.859, 7.035], [1.728, 4.06, 13.96], [5.608, 1.663, 7.48], [10.164, 3.934, 11.468], [6.298, 7.531, 6.732], [10.466, 1.41, 20.112], [6.856, 1.368, 23.773], [7.915, 4.613, 19.671], [5.418, 1.367, 22.248], [8.624, 9.901, 16.452], [10.673, 4.862, 22.243], [6.53, 10.116, 21.961], [9.3, 4.861, 23.712], [4.004, 6.622, 21.768], [10.668, 1.366, 22.245], [4.738, 1.643, 16.468], [5.415, 8.368, 22.253], [4.002, 10.12, 21.765], [8.003, 10.115, 23.346], [9.262, 3.106, 21.76], [3.788, 6.524, 19.715], [8.006, 6.614, 23.346], [8.006, 3.111, 23.344], [5.135, 8.377, 20.108], [5.22, 1.393, 20.114], [4.044, 8.372, 23.725], [6.247, 1.51, 18.224], [6.773, 5.661, 16.317], [9.256, 6.616, 21.761], [3.672, 10.026, 19.688], [9.182, 6.366, 19.641], [1.604, 8.367, 23.773], [2.625, 8.198, 19.409], [2.753, 6.616, 23.35], [9.167, 10.296, 19.684], [6.539, 3.115, 21.952], [2.382, 10.028, 17.573], [10.007, 8.352, 16.185], [3.831, 10.278, 16.263], [1.289, 3.114, 21.952], [6.861, 4.862, 23.773], [3.772, 3.214, 19.679], [10.147, 2.996, 17.89], [3.305, 6.282, 14.627], [2.755, 3.114, 23.347], [7.934, 1.446, 19.469], [10.171, 8.353, 19.987], [1.282, 6.616, 21.96], [4.825, 6.351, 17.914], [1.28, 10.117, 21.959], [6.458, 4.965, 18.301], [2.751, 10.118, 23.349], [9.296, 8.366, 23.716], [5.632, 7.343, 13.988], [8.801, 6.654, 16.151], [4.046, 1.367, 23.722], [4.011, 3.113, 21.764], [5.071, 6.585, 15.68], [6.531, 6.617, 21.962], [1.609, 4.864, 23.773], [10.667, 8.367, 22.245], [5.422, 4.864, 22.249], [10.202, -0.133, 17.91], [2.379, 1.696, 15.878], [10.362, 4.79, 20.18], [9.252, 10.117, 21.759], [5.263, 4.978, 20.142], [4.939, 10.277, 18.176], [6.856, 8.366, 23.776], [2.705, 1.319, 19.694], [7.984, 9.35, 18.492], [1.603, 1.37, 23.774], [7.482, 6.755, 18.643], [9.199, 3.113, 19.705], [10.659, 1.0, 13.668], [4.05, 4.865, 23.718], [9.296, 1.361, 23.718], [10.071, 4.617, 13.659], [9.295, 1.729, 15.83], [3.9, 4.007, 15.502], [3.238, 9.961, 14.368], [8.178, 2.654, 11.369], [4.637, 8.431, 16.29], [1.945, 7.34, 12.201], [9.366, 4.458, 15.809], [7.004, 0.441, 16.766], [7.619, 3.201, 17.445], [2.724, 4.914, 19.775], [2.152, 1.365, 13.745], [3.73, 8.207, 13.087], [6.149, 8.394, 18.062], [0.791, 8.369, 17.988], [9.045, 6.537, 14.194], [4.243, 4.467, 12.966], [1.274, 1.468, 18.075], [7.472, 8.23, 16.025], [7.496, 8.379, 13.39]]}, "notes_on_the_results": {"known_limit": "Where our DFT code holds a lanthanide's 4f shell in the core, it uses pslibrary's PAW files with an added f projector. That projector was set by agreement with VASP, so a repeat in VASP isn't wholly independent. "}, "run_times": ["melt and quench of 2 cells with the learned potential PET-MAD, 64 runs (164 atoms): 2,476 to 5,236 s each on 4 vCPUs (AMD EPYC, Intel Xeon).", "r²SCAN relaxation in VASP, 128 runs (164 atoms): 1,748 to 6,874 s each on 16 vCPUs (AMD EPYC, Intel Xeon).", "HSE06 single point in VASP, 4 runs (164 atoms): 1,313 to 2,103 s each on 16 vCPUs (AMD EPYC, Intel Xeon)."]}